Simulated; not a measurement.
{"formula": "PrAsS", "space_group": "Pnma", "property": "Seebeck coefficient against doping and temperature", "of": {"carriers": "holes"}, "method": {"name": "Boltzmann equation at a constant relaxation time, on r²SCAN's bands with spin–orbit coupling", "program": "VASP 6.6.1 and BoltzTraP2 26.3.1", "known_error": "In our tests on six undoped semimetals at 300 K, it had the wrong sign in four, and missed the measured coefficients by 9 to 177 μV/K. In later tests with our DFT code on ScAs and WSi₂, whose bands overlap by over 1 eV, it had the right signs, and missed their small coefficients by up to 7 μV/K. In our tests on 18 doped crystals with gaps under 1 eV in r²SCAN, it missed 76 measured coefficients by 24 μV/K in the median, and nine in ten by under 100."}, "notes": ["The bands are VASP's, with its own PAW files, since our DFT code can't give spin–orbit coupling with the PAW files that we made to hold 4f in the core. So their gap without the coupling can differ from the ground state's.", "BoltzTraP2 interpolated the bands from 563 k-points that symmetry leaves distinct, and misses further points near the edges by about 4 meV.", "Each mass is that of one parabolic band with as many holes and the same conductivity or Seebeck coefficient. Those are of the holes alone, and count the undoped crystal's own among them.", "While one sign of carrier conducts, the coefficient depends on how the relaxation time changes with energy, and not on its length. The second set of values has scattering in proportion to the density of states, which in doped crystals missed measurements by more, nearly always falling short, and sometimes had the wrong sign.", "Doping only moves the Fermi level in the static crystal's bands, which is crude at 10²¹ per cm³. Phonon drag and polarons are left out, and whether the crystal can be so doped or so heated isn't calculated.", "The remaining notes are on the crystal's structure and ground state.", "Pr is calculated as trivalent, with its 4f electrons held in the core, so their moment and levels are left out. Its PAW file is pslibrary's, regenerated with an added f projector that was set by agreement with VASP."], "caution": "Some of these results are doubtful; see the notes after them.", "values": {"net_doping_per_cm3": [1e+18, 1e+19, 1e+20, 1e+21], "seebeck_coefficient_microvolt_per_K": {"300 K": [73, 152, 39, 40], "600 K": [-44, 47, 69, 56], "900 K": [-62, -31, 90, 73]}, "seebeck_coefficient_with_scattering_by_density_of_states_microvolt_per_K": {"300 K": [71, 119, 24, -108], "600 K": [1, 59, 40, -97], "900 K": [3, 19, 50, -71]}, "seebeck_coefficient_by_axis_microvolt_per_K": {"a": {"300 K": [161, 164, 35, 85], "600 K": [-46, 64, 99, 115], "900 K": [-75, -28, 168, 138]}, "b": {"300 K": [37, 145, 47, 38], "600 K": [-76, 18, 71, 55], "900 K": [-87, -57, 86, 73]}, "c": {"300 K": [176, 168, 24, 36], "600 K": [64, 125, 63, 47], "900 K": [22, 50, 96, 62]}}, "conductivity_over_relaxation_time_1e18_per_ohm_m_s": {"300 K": [1.1, 4.1, 20, 64], "600 K": [5.4, 5.7, 19, 58], "900 K": [11, 11, 17, 53]}, "conductivity_over_relaxation_time_by_axis_1e18_per_ohm_m_s": {"a": {"300 K": [0.031, 0.14, 0.82, 11], "600 K": [0.18, 0.2, 0.79, 8.6], "900 K": [0.46, 0.45, 0.84, 7.1]}, "b": {"300 K": [2.5, 8.4, 38, 130], "600 K": [12, 12, 38, 120], "900 K": [25, 24, 34, 110]}, "c": {"300 K": [0.82, 3.7, 21, 51], "600 K": [3.6, 4.6, 19, 46], "900 K": [7.3, 7.7, 16, 42]}}, "undoped_seebeck_coefficient_microvolt_per_K": {"300 K": -48, "600 K": -56, "900 K": -66}, "undoped_seebeck_coefficient_with_scattering_by_density_of_states_microvolt_per_K": {"300 K": -30, "600 K": -6, "900 K": 1}, "undoped_seebeck_coefficient_by_axis_microvolt_per_K": {"a": {"300 K": 58, "600 K": -61, "900 K": -79}, "b": {"300 K": -84, "600 K": -87, "900 K": -90}, "c": {"300 K": 83, "600 K": 54, "900 K": 18}}, "undoped_conductivity_over_relaxation_time_1e18_per_ohm_m_s": {"300 K": 1.1, "600 K": 5.4, "900 K": 11}, "undoped_conductivity_over_relaxation_time_by_axis_1e18_per_ohm_m_s": {"a": {"300 K": 0.026, "600 K": 0.18, "900 K": 0.46}, "b": {"300 K": 2.5, "600 K": 13, "900 K": 25}, "c": {"300 K": 0.68, "600 K": 3.6, "900 K": 7.3}}, "undoped_carriers_of_each_sign_per_cm3": {"300 K": 1e+18, "600 K": 7.8e+18, "900 K": 2.2e+19}, "fermi_level_below_the_valence_band_top_eV": {"300 K": [-0.04, 0.01, 0.17, 0.47], "600 K": [-0.05, -0.01, 0.16, 0.45], "900 K": [-0.04, -0.02, 0.12, 0.41]}, "conductivity_mass_in_electron_masses": {"300 K": [0.062, 0.07, 0.14, 0.44], "600 K": [0.093, 0.097, 0.15, 0.49], "900 K": [0.13, 0.14, 0.18, 0.54]}, "seebeck_mass_in_electron_masses": {"300 K": [0.33, 0.31, 0.28, 1.3], "600 K": [0.3, 0.29, 0.26, 0.95], "900 K": [0.31, 0.31, 0.33, 0.85]}, "highest_power_factor_over_relaxation_time_1e10_W_per_m_K2_s": {"300 K": 10, "600 K": 18, "900 K": 28}, "doping_at_that_power_factor_per_cm3": {"300 K": 9e+20, "600 K": 1e+21, "900 K": 1e+21}, "seebeck_coefficient_at_that_power_factor_microvolt_per_K": {"300 K": 41, "600 K": 56, "900 K": 73}, "with_a_coefficient_of_at_least_100_microvolt_per_K": {"highest_power_factor_over_relaxation_time_1e10_W_per_m_K2_s": {"300 K": 9.5, "600 K": 11}, "doping_at_that_power_factor_per_cm3": {"300 K": 1e+19, "600 K": 4e+19}, "seebeck_coefficient_at_that_power_factor_microvolt_per_K": {"300 K": 143, "600 K": 101}}, "gap_of_these_bands_eV": 0.11}, "structure": {"cell": {"a": 17.693, "b": 3.935, "c": 4.015}, "sites": [["Pr", "4c", 0.1454, 0.25, 0.2298], ["As", "4c", 0.002, 0.25, 0.7038], ["S", "4c", 0.3132, 0.25, 0.2326]], "relaxed_in": "r²SCAN", "starting_structure": "a calculated one from the Materials Project"}, "ground_state": {"method": "r²SCAN", "program": "our DFT code", "energy_above_hull_meV_per_atom": 0, "magnetic_order_without_4f_moments": "none"}, "notes_on_the_results": {"notes": ["The undoped crystal's own electrons and holes change the coefficient by 10 μV/K or more up to 10¹⁸ per cm³ at 300 K, up to 10¹⁹ at 600 K and up to 10²⁰ at 900 K, and the second set's often at heavier doping and lower temperature too. Those values, of which some even have their sign reversed, hang on the gap, and on giving electrons and holes the same relaxation time. r²SCAN usually makes a gap too narrow. In our DFT code and without spin–orbit coupling, HSE06 gives these bands a gap of 0.05 eV.", "The bands have a gap of 0.11 eV, against a gap or overlap of under 0.05 eV without spin–orbit coupling. A narrow gap or an overlap can change much with the method, and these results with it. The 4f electrons of Pr are held in the core. That leaves out their moments, which would scatter the carriers, and their levels, which may lie in the gap and trap them.", "Within 0.3 eV of their top, the valence bands have maxima at a point near k = (0.5, 0.03, 0.5) (2 valleys, shared by 2 bands). Here k is in the reciprocal axes of the conventional cell. Valleys with a barrier of under 15 meV between them count as one.", "If the real crystal has a gap, even HSE06 may leave it too narrow or closed, since the structure was relaxed without one, which can move the bonds that set it.", "The undoped values hang on the gap, and the coefficient above all on the assumption that electrons and holes have the same relaxation time. At 900 K the two sets disagree even in its sign, so the bands alone don't settle it.", "The values without an axis are for grains of all orientations side by side. It can conduct under 5% as well along a as it does at best, so the coefficient there is of little use, and a few carriers of the other sign can set it.", "The highest power factor is sought among the dopings of 10¹⁷ to 10²¹ per cm³ that give the coefficient the carriers' own sign, and leave the Fermi level within 0.5 eV of the gap. At 600 and 900 K it is still rising at one of those limits. At 300, 600 and 900 K its coefficient is under 100 μV/K in size, so the carriers' own conduction of heat would leave a poor thermoelectric.", "The remaining notes are on the crystal's structure and ground state.", "Learned potentials relaxed some other structures of this formula and put them higher, and DFT didn't calculate them, so one may still be lower.", "The ground state's bands, in r²SCAN, touch or overlap only slightly, and that functional can close a real gap."]}, "run_times": {"this_property": ["VASP, r²SCAN single point, 2 runs (12 atoms): 59 s (25 k-points, light settings) and 3.7 min (72 k-points) on 4 vCPUs (Intel Xeon).", "VASP, r²SCAN single point with band energies (12 atoms, 72 k-points, bands at 511 k-points): 19 min on 16 vCPUs (AMD EPYC).", "VASP, r²SCAN+SOC single point with band energies, 4 runs (12 atoms, 64 k-points): from 24 min (bands at 42 k-points) to 90 min (bands at 254 k-points) on 16 vCPUs (AMD EPYC), summing to 3.9 h.", "BoltzTraP2, band interpolation and Boltzmann transport (12 atoms, 9 bands, 563 irreducible k-points): 14 s on 4 vCPUs (AMD EPYC).", "BoltzTraP2, band interpolation and search for valleys (12 atoms, 9 bands, 563 irreducible k-points): 12 s on 4 vCPUs (AMD EPYC).", "Together these used 68 vCPU-hours."]}}